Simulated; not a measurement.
{"formula": "MnN2F2", "space_group": "C2/m", "property": "relaxed structure and formation energy", "method": {"name": "r²SCAN+rVV10", "program": "dft", "known_error": "On layered crystals in our tests, it missed measured formation enthalpies by 0.08 eV per atom and volumes by 1.9% on average; but in 131 F-rich crystals, r²SCAN+rVV10, mostly without a U, made every volume smaller than the measured one, by 6% on average. Its competing phases and elements may have used any of our builds. Put on one zero, their energies agreed within 0.13 meV per atom in nine of ten, but about one magnetic run in fifty ended in another state."}, "notes": ["A learned potential took the relaxation's first steps, and DFT finished it. No distortion of lower symmetry was looked for, except any that an order of spins or orbitals brings, so the crystal may be unstable against one.", "The hull is built from a list of measured and predicted phases of these elements, in the same method. Most of those were relaxed by a learned potential and then loosely by DFT, which in a few left the potential's cell as it was.", "In our tests the cohesive energies of 22 transition metals missed by 0.4 eV per atom on average, and a compound carries its elements' errors in proportion.", "Our list of phases has no other structure of this formula, so none was compared.", "Without a U, the gap in r²SCAN+rVV10 of a compound with moments on an open d shell can be several times too narrow.", "r²SCAN+rVV10 can choose the wrong magnetic order, or give one to a crystal that really has none."], "caution": "Some of these results are doubtful; see the notes after them.", "structure": {"cell": {"a": 5.784, "b": 3.336, "c": 7.535, "beta": 93.8}, "sites": [["Mn", "2a", 0, 0, 0], ["N", "4i", 0.0194, 0, 0.43], ["F", "4i", 0.3229, 0, 0.8776]], "relaxed_in": "r²SCAN+rVV10", "before_relaxation": {"source": "a calculated one from the Alexandria database", "space_group": "C2/m", "cell": {"a": 5.893, "b": 3.401, "c": 8.299, "beta": 91.61}, "sites": [["Mn", "2a", 0, 0, 0], ["N", "4i", 0.0073, 0, 0.4333], ["F", "4i", 0.3291, 0, 0.8869]]}}, "values": {"formation_energy_eV_per_atom": -1.695, "energy_above_hull_meV_per_atom": 70, "cohesive_energy_eV_per_atom": 4.66, "band_gap_eV": 2.86, "gap_is_direct": false, "least_direct_gap_eV": 3.08, "density_g_per_cm3": 2.77, "volume_Å3_per_atom": 14.51, "magnetic_order": "ferromagnetic", "kind_of_order_is_decided_in_this_method": false, "net_moment_μB_per_formula_unit": 5.0, "dimensions_of_bonding": 2, "is_polar": false, "nearest_neighbours_Å": {"N–N": 1.09, "Mn–F": 2.13}, "neighbours": {"Mn": "6 F (4 at 2.13 and 2 at 2.14 Å) [MnF₆ octahedron, angles 77 to 103°]", "N": "1 N at 1.09 Å", "F": "3 Mn (2 at 2.13 and 1 at 2.14 Å)"}, "shortest_distances_of_other_pairs_Å": {"Mn–Mn": 3.34}, "lowest_mixture_of_other_formulas": [{"formula": "MnF2", "space_group": "Pbcn", "share_of_atoms": 0.6, "formation_energy_eV_per_atom": -2.91, "structure_is_from": "the Materials Project"}, {"formula": "N2", "space_group": "P4_2/mnm", "share_of_atoms": 0.4, "formation_energy_eV_per_atom": -0.047, "structure_is_from": "the Materials Project"}], "energy_above_that_mixture_meV_per_atom": 70}, "notes_on_the_results": {"notes": ["In a separate calculation of its elastic constants at 0 K, a strain lowered the structure's energy, so it came out mechanically unstable. These values are for it undistorted.", "Through its 6 F, Mn shares edges with 6 Mn. That count leaves out N.", "The strongest bonds, judged by their lengths, form layers and separate N₂ groups, and the shortest contact between those is N–F at 2.95 Å.", "The formation energy is relative to antiferromagnetic δ-Mn (lower in r²SCAN+rVV10 than its usual form), N₂ molecules and F₂ molecules.", "The MnF₂ in the mixture lies 3 meV per atom below its usual form, which is in space group P4_2/mnm (COD 9007535).", "The magnetic order is undecided, since the lowest states are too close to rank with confidence.", "The band gap is indirect, from the zone-boundary point k = (0, 0, 0.5) to the zone-boundary point k = (0.5, 0.5, −0.5). Both edges of the gap belong to the majority spin. The least direct gap within one spin lies at the zone-boundary point k = (0.5, 0.5, −0.5). Here k is in the reciprocal axes of the conventional cell."]}, "run_times": {"relaxation_and_ground_state": ["The learned potential PET-OMat, first guess at the structure, which DFT may not use (5 atoms): 11 s on 4 vCPUs (AMD EPYC).", "r²SCAN+rVV10 single point, 9 runs (spin-polarised): from 6 s (5 atoms, 144 k-points, light settings) to 9 s (10 atoms, 64 k-points, light settings) on 4 vCPUs (AMD EPYC), summing to 67 s.", "r²SCAN+rVV10 single point, 9 runs (spin-polarised, light settings): from 4 s (10 atoms, 72 k-points) to 8 s (10 atoms, 288 k-points) on 16 vCPUs (AMD EPYC), summing to 57 s.", "r²SCAN+rVV10 relaxation, 2 runs (5 atoms, spin-polarised): 9 s (120 k-points, 2 steps) and 23 s (96 k-points, 14 steps) on 4 vCPUs (AMD EPYC).", "r²SCAN+rVV10 relaxation, 4 runs (spin-polarised): from 7 s (10 atoms, 242 k-points, 2 steps) to 13 s (10 atoms, 60 k-points, 12 steps) on 16 vCPUs (AMD EPYC), summing to 35 s.", "r²SCAN+rVV10 single point with band energies, 2 runs (5 atoms, 484 k-points, spin-polarised): 6 s (bands at 39 k-points) and 9 s (bands at 221 k-points) on 16 vCPUs (AMD EPYC).", "r²SCAN+rVV10 single point with band energies (5 atoms, 484 k-points, bands at 15 k-points, spin-polarised): 11 s on 4 vCPUs (AMD EPYC).", "Together these used 37 vCPU-minutes."]}}